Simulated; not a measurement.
{"formula": "Au4InGeSb2", "space_group": "Fmmm", "property": "plasma frequency and Fermi velocity", "method": {"name": "r²SCAN", "program": "The DFT code and BoltzTraP2 26.3.1", "known_error": "In our tests on 28 metals, its plasma frequencies missed the measured ones by 13% in the median and were mostly too high, most of all in the magnets Fe and FeSn, at 1.7 and 2.6 times the measured."}, "notes": ["BoltzTraP2 interpolated the bands from 3907 irreducible k-points. The sums over the Fermi surface are at 300 K, without spin–orbit coupling. The plasma frequency is Drude's, unscreened. All electrons are taken to have one mean free path λ, which isn't calculated. Correlations that make electrons heavier are left out."], "values": {"plasma_frequency_eV": 8.39, "rms_fermi_velocity_1e5_m_per_s": 10.9, "resistivity_times_mean_free_path_1e-16_ohm_m2": 8.58, "lowest_plasma_frequency_eV": 8.06, "highest_plasma_frequency_eV": 8.57, "resistivity_times_mean_free_path_along_best_axis_1e-16_ohm_m2": 8.27, "resistivity_times_mean_free_path_along_worst_axis_1e-16_ohm_m2": 9.17}, "structure": {"cell": {"a": 7.92, "b": 7.968, "c": 11.278}, "sites": [["Au", "8e", 0.25, 0.25, 0], ["Au", "8i", 0, 0, 0.2588], ["In", "4a", 0, 0, 0], ["Ge", "4b", 0, 0, 0.5], ["Sb", "8f", 0.25, 0.25, 0.25]], "relaxed_in": "r²SCAN", "starting_structure": "a calculated one from the Alexandria database"}, "ground_state": {"method": "r²SCAN", "program": "dft", "energy_above_hull_meV_per_atom": 91, "magnetic_order": "none"}, "notes_on_the_results": {"notes": ["The plasma frequency is 8.57 eV along a, 8.52 along b and 8.06 along c, with a root mean square of 8.39. On their own k-mesh, these sums have 0.50 states per eV and atom at the Fermi level.", "The resistivity times λ is 8.27 × 10⁻¹⁶ Ω m² along a, 8.35 along b and 9.17 along c, with a harmonic mean of 8.58.", "The remaining notes are on the crystal's structure and ground state.", "The crystal's structure is within 0.1 Å of space group I4/mmm."]}, "run_times": {"this_property": ["r²SCAN single point with band energies (8 atoms, 245 k-points, bands at 79 k-points): 23 s on 4 vCPUs (AMD EPYC).", "r²SCAN single point with band energies, 10 runs (8 atoms, 245 k-points): from 11 s (bands at 195 k-points) to 37 s (bands at 1,303 k-points) on 16 vCPUs (AMD EPYC), summing to 4.0 min.", "BoltzTraP2, band interpolation and Boltzmann transport, 4 runs (8 atoms, 6 bands): from 12 s (503 irreducible k-points) to 22 s (1,337 irreducible k-points) on 4 vCPUs (AMD EPYC), summing to 63 s.", "BoltzTraP2, band interpolation and Boltzmann transport (8 atoms, 6 bands, 3,907 irreducible k-points): 53 s on 32 vCPUs (AMD EPYC).", "Together these used 99 vCPU-minutes."]}}